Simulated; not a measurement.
{"series": "Ions by the loss of CO from Fe(CO)4X2, in the gas", "what_changes": "the ligand X", "about": "These values are gathered from the members' own records, and the series may have further members that aren't given here. A pair of members is compared in the methods that have both. The methods disagree on it if two put it in opposite orders, each by more than any stated margin, and it's otherwise too close to tell if one is within that margin. Signs are counted likewise. A percentage is null where the mean size is within the margin. Agreement between methods doesn't show that they're right.", "quantities": [{"quantity": "the threshold at 0 K of dissociative ionisation, in eV", "methods_and_checks": ["A threshold is the least energy that an electron has to bring for the parts at rest, with no barrier or resonance calculated, and a negative one means that the step gives out energy. Single points in PySCF, in a triple-zeta basis with diffuse functions (quadruple zeta for CCSD(T)), on ωB97X-D3(BJ) structures, with a shared spin–orbit shift and, unless the value is vertical, zero-point energy. A member may never have been made. Each ion has the lowest form that any start reached. Other isomers weren't searched for, and may lie lower. The check that follows covers only the members that are marked as within it. On 16 measured thresholds of dissociative ionisation (of halomethanes, three hydrides and three carbonyls), ωB97M-V is off by a mean of 0.25 eV (2.1%), which passes the limit of 3% that was set beforehand, as do its trends."], "members": [{"member": "e⁻ + FeF2(CO)4 → FeF2(CO)3⁺ + CO + 2 e⁻ (X = F)", "note": "The methods disagree on the spin of FeF2(CO)4: the quintet is lower in ωB97M-V, by up to 0.15 eV. The relaxed FeF2(CO)4 is taken as the singlet in every method. The methods disagree on the spin of FeF2(CO)3⁺: the quartet is lower in PBE0-D3(BJ) and r²SCAN-D4, by up to 0.33 eV. The relaxed FeF2(CO)3⁺ is taken as the sextet in every method.", "ωB97M-V": 8.7, "PBE0-D3(BJ)": 8.79, "r²SCAN-D4": 9.81, "B2GP-PLYP-D3(BJ)": 8.8}, {"member": "e⁻ + FeCl2(CO)4 → FeCl2(CO)3⁺ + CO + 2 e⁻ (X = Cl)", "note": "The methods disagree on the spin of FeCl2(CO)3⁺: the quartet is lower in PBE0-D3(BJ) and r²SCAN-D4, by up to 0.34 eV. The relaxed FeCl2(CO)3⁺ is taken as the sextet in every method.", "ωB97M-V": 9.34, "PBE0-D3(BJ)": 9.36, "r²SCAN-D4": 10.07, "B2GP-PLYP-D3(BJ)": 9.52}, {"member": "e⁻ + FeI2(CO)4 → FeI2(CO)3⁺ (rearranged) + CO + 2 e⁻ (X = I)", "note": "FeI2(CO)3⁺ has 1 new I–I contact at a bonding distance (3.04 Å). So this value isn't comparable with an intact ion's. The methods disagree on the spin of FeI2(CO)3⁺: the quartet is lower in ωB97M-V, by up to 0.06 eV. The relaxed FeI2(CO)3⁺ is taken as the doublet in every method. The sextet of FeI2(CO)3⁺ lies too close to its doublet to be sure of its spin. Its own record has more doubts.", "ωB97M-V": 9.7, "PBE0-D3(BJ)": 9.77, "r²SCAN-D4": 10.24, "B2GP-PLYP-D3(BJ)": 10.22}], "agreement": {"margin": 0.05, "all methods": {"on_each_member's_sign": {"agree": 3, "disagree": 0}, "on_each_pair's_order": {"agree": 3, "disagree": 0}}, "PBE0-D3(BJ) against ωB97M-V": {"on_each_member's_sign": {"agree": 3, "disagree": 0}, "on_each_pair's_order": {"agree": 3, "disagree": 0}, "mean_difference": 0.06, "mean_absolute_difference_as_percent_of_the_mean_size": 0.6, "mean_absolute_difference_in_changes_between_members_as_percent_of_their_mean_size": 7.0}, "r²SCAN-D4 against ωB97M-V": {"on_each_member's_sign": {"agree": 3, "disagree": 0}, "on_each_pair's_order": {"agree": 3, "disagree": 0}, "mean_difference": 0.793, "mean_absolute_difference_as_percent_of_the_mean_size": 8.6, "mean_absolute_difference_in_changes_between_members_as_percent_of_their_mean_size": 57.0}, "B2GP-PLYP-D3(BJ) against ωB97M-V": {"on_each_member's_sign": {"agree": 3, "disagree": 0}, "on_each_pair's_order": {"agree": 3, "disagree": 0}, "mean_difference": 0.267, "mean_absolute_difference_as_percent_of_the_mean_size": 2.9, "mean_absolute_difference_in_changes_between_members_as_percent_of_their_mean_size": 42.0}}}, {"quantity": "the threshold at 0 K of dissociative attachment, with the electron on what remains, in eV", "methods_and_checks": ["A threshold is the least energy that an electron has to bring for the parts at rest, with no barrier or resonance calculated, and a negative one means that the step gives out energy. Single points in PySCF, in a triple-zeta basis with diffuse functions (quadruple zeta for CCSD(T)), on ωB97X-D3(BJ) structures, with a shared spin–orbit shift and, unless the value is vertical, zero-point energy. A member may never have been made. Each ion has the lowest form that any start reached. Other isomers weren't searched for, and may lie lower. Thresholds of attachment aren't checked against measurements."], "members": [{"member": "e⁻ + FeF2(CO)4 → FeF2(CO)3⁻ + CO (X = F)", "note": "The methods disagree on the spin of FeF2(CO)4: the quintet is lower in ωB97M-V, by up to 0.15 eV. The relaxed FeF2(CO)4 is taken as the singlet in every method. The quartet of FeF2(CO)3⁻ lies too close to its doublet to be sure of its spin. Its own record has more doubts.", "PBE0-D3(BJ)": -1.97, "r²SCAN-D4": -2.02, "B2GP-PLYP-D3(BJ)": -2.09}, {"member": "e⁻ + FeCl2(CO)4 → FeCl2(CO)3⁻ + CO (X = Cl)", "note": "In the reference determinant of B2GP-PLYP-D3(BJ), FeCl2(CO)3⁻ is a mixture of spins (⟨S²⟩ is 1.25, against 0.75 for a pure doublet), which makes B2GP-PLYP-D3(BJ) less sure.", "ωB97M-V": -1.93, "PBE0-D3(BJ)": -2.12, "r²SCAN-D4": -2.2, "B2GP-PLYP-D3(BJ)": -1.94}, {"member": "e⁻ + FeI2(CO)4 → FeI2(CO)3⁻ + CO (X = I)", "ωB97M-V": -2.11, "PBE0-D3(BJ)": -2.18, "r²SCAN-D4": -2.19, "B2GP-PLYP-D3(BJ)": -2.59}]}]}